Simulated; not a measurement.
{"material": "Ti₂Ga on AlN(0001)", "family": "contacts to nitride semiconductors", "design": {"semiconductor": "AlN", "face": "(0001)", "contact": "Ti2Ga"}, "name": "Ti₂Ga on AlN(0001)", "semiconductor": "AlN", "semiconductor_face": "(0001)", "contact": "Ti2Ga", "contact_structure": "relaxed from COD 1522382", "contact_space_group": "P6_3/mmc", "spin": "none, so any magnetic order is left out", "terminating_element": null, "segregated_element": null, "method": "Periodic cells of alternating semiconductor and contact, each with two interfaces and its own orientation of the contact, which takes the strain. The learned potential PET-MAD chose each cell's endings and arrangement. Our DFT code then relaxed all but the semiconductor's middle in r²SCAN (PAW, 480 eV). A barrier joins r²SCAN's Fermi level to the bulk's HSE06 band edges through the electrostatic potential in that middle, with spin–orbit coupling in the valence edge. It is the named face's, and the interface energy is the mean of that face's and the opposite one's. The interface energy is against the bulk semiconductor and the strained contact, whose strain energy is the learned potential's, at the chemical potentials given, which are in the middle of any range that is left free, and against the pure element for any added atoms. That with no reservoir has each cell at the potentials that favour it least, of those that the two crystals allow. A relaxation has settled once its forces are under 0.12 eV/Å and the next step promises under 0.03 eV, or once they are under 0.35 eV/Å and two steps have gained under 0.03 eV.", "check_against_measurements": {"summary": "This method failed its comparison with measurements on such contacts. Against published electron barriers of 13 contacts on GaN and AlN, it was 1.16 eV off (root mean square), though studies of n-type and p-type layers differ by more than that among themselves. Within one study, the difference between two contacts was 1.00 eV off, which is worse than the 0.42 eV of predicting none. AlGaN₂, BN, most compounds and interface energies are unchecked. That comparison came before the search was made to favour stoichiometric faces, and a rerun of most of its cases was still worse than predicting none. The calculated gaps of GaN and AlN are 3.15 and 5.61 eV, against a measured 3.43 (Liu et al., MRS Proceedings) and 6.02 (Physical Review B 82, 075208, 2010). So these values are this method's, and aren't known to be a real contact's.", "properties": {}}, "notes": ["on this polar face the barrier is rough, as the potential's slope in the semiconductor's middle is followed in a straight line to the face", "every interface is clean and at 0 K; the search lets the outer 3 to 4 Å of each crystal mix, which for a reactive metal can take up most or all of the contact, as that may be only 11 Å thick", "the search is short and can miss the lowest arrangement, and the barriers have no image lowering or band bending", "the k-mesh is shifted to leave out the zone's centre, so states at a band's very edge aren't sampled; a negative barrier means that the Fermi level lies in the band, and its size is rough", "VASP supplied the band edges' small steps from the k-mesh to the true extrema, and the spin–orbit shift", "in choosing the cells, any more or less N than a stoichiometric face has was priced at whichever end of the semiconductor's range of chemical potentials favours it least", "the search could add or remove outer atoms, so the element that meets the contact needn't be the one that usually ends this face"], "electron_barrier_eV": 2.41, "hole_barrier_eV": 3.2, "hse06_band_gap_eV": 5.61, "interface_energy_J_per_m2": 2.13, "interface_energy_with_no_reservoir_J_per_m2": 2.18, "values_are": "means over the cells", "cells_without_a_result": 0, "barrier_standard_error_eV": 0.19, "barrier_standard_error_is": "from the 0.27 eV by which such a contact's cells usually scatter", "chemical_potentials_against_the_elements_eV": {"Al": -1.63, "N": -1.63, "Ti": -0.35, "Ga": -0.69}, "cells": [{"contact_face": "(10-10)", "contact_strains_percent": [3.5, -1.4], "area_angstrom2": 50.1, "formula": "Al54Ga17N54Ti32", "electron_barrier_eV": 2.6, "hole_barrier_eV": 3.01, "interface_energy_J_per_m2": 2.08, "rough_electron_barrier_at_the_opposite_face_eV": 0.59, "k_mesh": [6, 4, 1], "largest_force_eV_per_angstrom": 0.068, "relaxation_settled": true, "thickest_mixed_layer_angstrom": 0.0, "contact_atoms": 49, "contact_atoms_over_3.6_angstrom_from_the_semiconductors": 34, "structure_from_the_learned_potential": {"lattice_angstrom": [[0.0, 5.38, 0.0], [-9.318, 0.0, 0.0], [1.989, -1.674, 38.503]], "species": ["Ti", "Ti", "Ga", "Ga", "Ti", "Ga", "Ga", "Ti", "Ti", "Ti", "Ti", "Ti", "Ti", "N", "N", "N", "N", "N", "N", "Al", "Al", "Al", "Al", "Al", "Al", "N", "N", "N", "N", "N", "N", "Al", "Al", "Al", "Al", "Al", "Al", "N", "N", "N", "N", "N", "N", "Al", "Al", "Al", "Al", "Al", "Al", "N", "N", "N", "N", "N", "N", "Al", "Al", "Al", "Al", "Al", "Al", "N", "N", "N", "N", "N", "N", "Al", "Al", "Al", "Al", "Al", "Al", "N", "N", "N", "N", "N", "N", "Al", "Al", "Al", "Al", "Al", "Al", "N", "N", "N", "N", "N", "N", "Al", "Al", "Al", "Al", "Al", "Al", "N", "N", "N", "N", "N", "N", "Al", "Al", "Al", "Al", "Al", "Al", "N", "N", "N", "N", "N", "N", "Al", "Al", "Al", "Al", "Al", "Al", "Ti", "Ga", "Ga", "Ga", "Ga", "Ga", "Ti", "Ti", "Ti", "Ti", "Ti", "Ti", "Ti", "Ti", "Ga", "Ga", "Ga", "Ga", "Ti", "Ti", "Ti", "Ti", "Ti", "Ti", "Ti", "Ti", "Ga", "Ga", "Ga", "Ga", "Ti", "Ti", "Ti", "Ti", "Ti", "Ti"], "cartesian_positions_angstrom": [[-5.446, 2.114, -14.517], [-0.771, 2.101, -14.523], [-4.944, 4.757, -14.22], [-1.26, 4.747, -14.22], [-7.761, 5.025, -13.918], [-3.107, 1.469, -13.678], [-7.768, 2.394, -13.699], [-3.102, 3.628, -12.091], [-0.021, 3.608, -11.918], [-6.186, 3.61, -11.923], [-4.788, 0.857, -11.869], [-1.418, 0.857, -11.873], [-7.764, 0.909, -11.707], [-3.105, -0.0, -10.413], [-4.662, 2.686, -10.41], [-1.546, 2.686, -10.41], [-0.0, 5.374, -10.337], [-6.209, 5.375, -10.336], [-7.763, 2.69, -10.314], [-3.103, 1.802, -9.698], [-4.635, 4.468, -9.673], [-1.573, 4.469, -9.673], [-6.194, 1.809, -9.624], [-0.014, 1.808, -9.624], [-7.763, 4.464, -9.623], [-3.106, 1.792, -7.833], [-4.654, 4.479, -7.815], [-1.558, 4.478, -7.816], [-0.006, 1.795, -7.784], [-6.206, 1.794, -7.784], [-7.765, 4.483, -7.781], [-3.106, 0.001, -7.175], [-4.65, 2.691, -7.163], [-1.563, 2.69, -7.163], [-6.206, 5.376, -7.159], [-0.008, 5.376, -7.159], [-7.765, 2.688, -7.149], [-6.209, 5.377, -5.292], [-7.765, 2.687, -5.286], [-3.107, 5.381, -5.304], [-4.656, 2.689, -5.296], [-0.004, -0.003, -5.292], [-1.557, 2.69, -5.296], [-7.765, 4.483, -4.662], [-0.003, 1.792, -4.662], [-4.657, 4.483, -4.663], [-6.21, 1.792, -4.662], [-1.556, 4.483, -4.663], [-3.106, 1.792, -4.662], [-7.765, 4.483, -2.781], [0.0, 1.793, -2.781], [-4.659, 4.483, -2.781], [-6.212, 1.793, -2.781], [-1.553, 4.483, -2.781], [-3.106, 1.793, -2.781], [-6.212, 5.38, -2.193], [-7.765, 2.69, -2.193], [-3.106, 5.38, -2.193], [-4.659, 2.69, -2.193], [0.0, 0.0, -2.193], [-1.553, 2.69, -2.193], [-6.212, 5.38, -0.294], [-7.765, 2.69, -0.294], [-3.106, 5.38, -0.294], [-4.659, 2.69, -0.294], [0.0, 0.0, -0.294], [-1.553, 2.69, -0.294], [-7.765, 4.483, 0.294], [0.0, 1.793, 0.294], [-4.659, 4.483, 0.294], [-6.212, 1.793, 0.294], [-1.553, 4.483, 0.294], [-3.106, 1.793, 0.294], [-7.765, 4.483, 2.193], [0.0, 1.793, 2.193], [-4.659, 4.483, 2.193], [-6.212, 1.793, 2.193], [-1.553, 4.483, 2.193], [-3.106, 1.793, 2.193], [-6.212, 5.38, 2.781], [-7.765, 2.69, 2.781], [-3.106, 5.38, 2.781], [-4.659, 2.69, 2.781], [0.0, 0.0, 2.781], [-1.553, 2.69, 2.781], [-6.215, 5.383, 4.688], [-7.763, 2.693, 4.695], [-3.106, 5.374, 4.685], [-4.664, 2.69, 4.696], [0.006, -0.002, 4.689], [-1.552, 2.689, 4.683], [-7.759, 4.486, 5.271], [0.001, 1.792, 5.256], [-4.665, 4.489, 5.257], [-6.218, 1.79, 5.271], [-1.548, 4.482, 5.254], [-3.104, 1.79, 5.247], [-3.104, 1.784, 7.153], [0.001, 1.791, 7.166], [-1.544, 4.48, 7.166], [-4.669, 4.493, 7.175], [-7.747, 4.494, 7.201], [-6.224, 1.791, 7.206], [-4.65, 2.693, 7.701], [-1.555, 2.682, 7.715], [-3.102, 5.371, 7.718], [-9.314, 0.004, 7.742], [-7.786, 2.699, 7.75], [-6.202, 0.006, 7.782], [-4.636, 2.691, 9.595], [-1.585, 2.669, 9.628], [-3.104, 5.352, 9.635], [-9.306, 5.382, 9.666], [-7.814, 2.717, 9.679], [-6.184, 0.031, 9.822], [-6.222, 1.898, 10.203], [-3.124, 1.756, 10.196], [-1.555, 4.471, 10.236], [-4.6, 4.427, 10.287], [-0.048, 1.794, 10.299], [-7.785, 4.496, 10.31], [-5.848, 0.325, 12.452], [-5.763, 3.026, 12.584], [-1.06, 3.156, 12.639], [-1.143, 0.463, 12.657], [-3.5, 1.614, 13.036], [-8.083, 4.551, 13.107], [-3.425, 4.349, 13.49], [-8.179, 1.814, 13.548], [-5.536, 1.713, 14.931], [-5.961, 4.388, 14.946], [-0.855, 4.433, 14.976], [-1.375, 1.775, 14.978], [-8.083, 0.459, 16.145], [-3.43, 0.317, 16.141], [-8.101, 3.058, 16.12], [-3.452, 3.108, 16.096], [-1.103, 0.393, 17.424], [-5.76, 0.389, 17.409], [-1.118, 3.081, 17.481], [-5.769, 3.078, 17.453], [-3.428, 4.422, 18.808], [-8.116, 4.426, 18.718], [-3.449, 1.74, 18.696], [-8.09, 1.746, 18.782], [-1.116, 0.405, 19.987], [-5.776, 0.406, 19.963], [-1.116, 3.065, 20.063], [-5.776, 3.107, 20.027], [-3.423, 0.42, 21.324], [-8.129, 0.4, 21.321], [-3.443, 3.083, 21.509], [-8.117, 3.085, 21.505], [-5.765, 4.59, 22.423], [-1.131, 4.418, 22.385], [-5.797, 1.744, 22.4], [-1.114, 1.677, 22.634]]}, "structure_relaxed_in_r2scan": {"lattice_angstrom": [[0.0, 5.38, 0.0], [-9.318, 0.0, 0.0], [1.924, -1.74, 38.414]], "species": ["Ti", "Ti", "Ga", "Ga", "Ti", "Ga", "Ga", "Ti", "Ti", "Ti", "Ti", "Ti", "Ti", "N", "N", "N", "N", "N", "N", "Al", "Al", "Al", "Al", "Al", "Al", "N", "N", "N", "N", "N", "N", "Al", "Al", "Al", "Al", "Al", "Al", "N", "N", "N", "N", "N", "N", "Al", "Al", "Al", "Al", "Al", "Al", "N", "N", "N", "N", "N", "N", "Al", "Al", "Al", "Al", "Al", "Al", "N", "N", "N", "N", "N", "N", "Al", "Al", "Al", "Al", "Al", "Al", "N", "N", "N", "N", "N", "N", "Al", "Al", "Al", "Al", "Al", "Al", "N", "N", "N", "N", "N", "N", "Al", "Al", "Al", "Al", "Al", "Al", "N", "N", "N", "N", "N", "N", "Al", "Al", "Al", "Al", "Al", "Al", "N", "N", "N", "N", "N", "N", "Al", "Al", "Al", "Al", "Al", "Al", "Ti", "Ga", "Ga", "Ga", "Ga", "Ga", "Ti", "Ti", "Ti", "Ti", "Ti", "Ti", "Ti", "Ti", "Ga", "Ga", "Ga", "Ga", "Ti", "Ti", "Ti", "Ti", "Ti", "Ti", "Ti", "Ti", "Ga", "Ga", "Ga", "Ga", "Ti", "Ti", "Ti", "Ti", "Ti", "Ti"], "cartesian_positions_angstrom": [[-5.424, 2.127, -14.499], [-0.784, 2.117, -14.499], [-4.953, 4.773, -14.189], [-1.257, 4.766, -14.187], [-7.761, 4.946, -13.902], [-3.105, 1.558, -13.604], [-7.763, 2.322, -13.667], [-3.106, 3.661, -12.024], [-0.0, 3.608, -11.868], [-6.213, 3.611, -11.868], [-4.795, 0.85, -11.823], [-1.419, 0.847, -11.822], [-7.767, 0.882, -11.661], [-3.106, 0.002, -10.328], [-4.658, 2.692, -10.331], [-1.555, 2.692, -10.331], [-0.01, 5.373, -10.253], [-6.204, 5.373, -10.253], [-7.766, 2.688, -10.251], [-3.107, 1.803, -9.699], [-4.638, 4.473, -9.668], [-1.575, 4.472, -9.668], [-6.199, 1.809, -9.63], [-0.014, 1.809, -9.629], [-7.766, 4.467, -9.628], [-3.106, 1.792, -7.796], [-4.653, 4.479, -7.776], [-1.56, 4.479, -7.775], [-0.007, 1.796, -7.754], [-6.206, 1.796, -7.754], [-7.765, 4.484, -7.749], [-3.106, 0.003, -7.179], [-4.65, 2.69, -7.17], [-1.563, 2.69, -7.169], [-6.206, 5.376, -7.17], [-0.007, 5.376, -7.17], [-7.765, 2.69, -7.161], [-6.209, 5.379, -5.276], [-7.765, 2.688, -5.271], [-3.106, 5.382, -5.282], [-4.656, 2.69, -5.277], [-0.003, -0.001, -5.276], [-1.557, 2.69, -5.277], [-7.765, 4.484, -4.675], [-0.002, 1.792, -4.674], [-4.657, 4.484, -4.675], [-6.21, 1.792, -4.675], [-1.555, 4.484, -4.675], [-3.106, 1.793, -4.672], [-7.765, 4.483, -2.781], [0.0, 1.793, -2.781], [-4.659, 4.483, -2.781], [-6.212, 1.793, -2.781], [-1.553, 4.483, -2.781], [-3.106, 1.793, -2.781], [-6.212, 5.38, -2.193], [-7.765, 2.69, -2.193], [-3.106, 5.38, -2.193], [-4.659, 2.69, -2.193], [0.0, 0.0, -2.193], [-1.553, 2.69, -2.193], [-6.212, 5.38, -0.294], [-7.765, 2.69, -0.294], [-3.106, 5.38, -0.294], [-4.659, 2.69, -0.294], [0.0, 0.0, -0.294], [-1.553, 2.69, -0.294], [-7.765, 4.483, 0.294], [0.0, 1.793, 0.294], [-4.659, 4.483, 0.294], [-6.212, 1.793, 0.294], [-1.553, 4.483, 0.294], [-3.106, 1.793, 0.294], [-7.765, 4.483, 2.193], [0.0, 1.793, 2.193], [-4.659, 4.483, 2.193], [-6.212, 1.793, 2.193], [-1.553, 4.483, 2.193], [-3.106, 1.793, 2.193], [-6.212, 5.38, 2.781], [-7.765, 2.69, 2.781], [-3.106, 5.38, 2.781], [-4.659, 2.69, 2.781], [0.0, 0.0, 2.781], [-1.553, 2.69, 2.781], [-6.204, 5.389, 4.672], [-7.753, 2.698, 4.68], [-3.097, 5.38, 4.672], [-4.655, 2.696, 4.68], [0.014, 0.004, 4.675], [-1.543, 2.694, 4.669], [-7.747, 4.493, 5.284], [0.011, 1.798, 5.271], [-4.656, 4.494, 5.276], [-6.206, 1.796, 5.289], [-1.539, 4.486, 5.271], [-3.095, 1.795, 5.263], [-3.087, 1.795, 7.146], [0.015, 1.802, 7.16], [-1.529, 4.487, 7.163], [-4.652, 4.502, 7.17], [-7.728, 4.504, 7.184], [-6.203, 1.8, 7.195], [-4.629, 2.703, 7.743], [-1.54, 2.689, 7.756], [-3.087, 5.384, 7.755], [-9.29, 0.012, 7.767], [-7.766, 2.711, 7.774], [-6.183, 0.016, 7.828], [-4.608, 2.704, 9.611], [-1.555, 2.68, 9.648], [-3.079, 5.37, 9.639], [-9.276, 5.392, 9.655], [-7.793, 2.733, 9.664], [-6.163, 0.046, 9.795], [-6.203, 1.916, 10.233], [-3.104, 1.768, 10.278], [-1.526, 4.493, 10.241], [-4.572, 4.441, 10.354], [-0.009, 1.797, 10.327], [-7.754, 4.508, 10.35], [-5.956, 0.279, 12.404], [-5.912, 2.979, 12.579], [-1.144, 3.093, 12.647], [-1.249, 0.383, 12.636], [-3.588, 1.575, 13.003], [-8.183, 4.482, 13.107], [-3.547, 4.322, 13.462], [-8.288, 1.722, 13.542], [-5.585, 1.685, 14.875], [-6.085, 4.354, 14.908], [-0.976, 4.403, 14.985], [-1.435, 1.72, 14.988], [-8.185, 0.437, 16.121], [-3.504, 0.275, 16.099], [-8.2, 3.021, 16.079], [-3.529, 3.078, 16.058], [-1.192, 0.363, 17.434], [-5.838, 0.351, 17.372], [-1.202, 3.05, 17.452], [-5.853, 3.039, 17.398], [-3.504, 4.388, 18.752], [-8.18, 4.382, 18.66], [-3.518, 1.712, 18.64], [-8.165, 1.719, 18.737], [-1.183, 0.373, 19.986], [-5.844, 0.358, 19.92], [-1.178, 3.043, 20.04], [-5.838, 3.06, 19.98], [-3.499, 0.39, 21.266], [-8.184, 0.367, 21.268], [-3.51, 3.059, 21.496], [-8.168, 3.058, 21.499], [-5.826, 4.572, 22.386], [-1.184, 4.417, 22.379], [-5.854, 1.64, 22.351], [-1.178, 1.628, 22.575]]}}, {"contact_face": "(0001)", "contact_strains_percent": [3.5, 3.5], "area_angstrom2": 75.2, "formula": "Al81Ga24N81Ti48", "electron_barrier_eV": 2.22, "hole_barrier_eV": 3.39, "interface_energy_J_per_m2": 2.17, "rough_electron_barrier_at_the_opposite_face_eV": 1.67, "k_mesh": [4, 4, 1], "largest_force_eV_per_angstrom": 0.086, "relaxation_settled": true, "thickest_mixed_layer_angstrom": 0.0, "contact_atoms": 72, "contact_atoms_over_3.6_angstrom_from_the_semiconductors": 53, "structure_from_the_learned_potential": {"lattice_angstrom": [[9.318, 0.0, 0.0], [-4.659, 8.069, 0.0], [0.064, 1.827, 39.36]], "species": ["Ti", "Ti", "Ti", "Ti", "Ti", "Ti", "Ga", "Ga", "Ga", "Ga", "Ti", "Ti", "Ti", "Ti", "Ti", "Ti", "Ti", "N", "N", "N", "N", "N", "N", "N", "N", "N", "Al", "Al", "Al", "Al", "Al", "Al", "Al", "Al", "Al", "N", "N", "N", "N", "N", "N", "N", "N", "N", "Al", "Al", "Al", "Al", "Al", "Al", "Al", "Al", "Al", "N", "N", "N", "N", "N", "N", "N", "N", "N", "Al", "Al", "Al", "Al", "Al", "Al", "Al", "Al", "Al", "N", "N", "N", "N", "N", "N", "N", "N", "N", "Al", "Al", "Al", "Al", "Al", "Al", "Al", "Al", "Al", "N", "N", "N", "N", "N", "N", "N", "N", "N", "Al", "Al", "Al", "Al", "Al", "Al", "Al", "Al", "Al", "N", "N", "N", "N", "N", "N", "N", "N", "N", "Al", "Al", "Al", "Al", "Al", "Al", "Al", "Al", "Al", "N", "N", "N", "N", "N", "N", "N", "N", "N", "Al", "Al", "Al", "Al", "Al", "Al", "Al", "Al", "Al", "N", "N", "N", "N", "N", "N", "N", "N", "N", "Al", "Al", "Al", "Al", "Al", "Al", "Al", "Al", "Al", "N", "N", "N", "N", "N", "N", "N", "N", "N", "Al", "Al", "Al", "Al", "Al", "Al", "Al", "Al", "Al", "Ga", "Ga", "Ga", "Ti", "Ti", "Ti", "Ga", "Ti", "Ti", "Ti", "Ti", "Ga", "Ti", "Ti", "Ti", "Ga", "Ga", "Ga", "Ti", "Ti", "Ti", "Ti", "Ti", "Ga", "Ga", "Ga", "Ga", "Ti", "Ti", "Ti", "Ti", "Ti", "Ti", "Ti", "Ti", "Ga", "Ga", "Ga", "Ga", "Ti", "Ti", "Ti", "Ti", "Ti", "Ti", "Ti", "Ti", "Ga", "Ga", "Ga", "Ga", "Ti", "Ti", "Ti", "Ti"], "cartesian_positions_angstrom": [[2.637, 6.89, -14.59], [-2.903, 6.711, -14.45], [-0.31, 2.189, -14.445], [4.494, 2.589, -14.376], [1.683, 4.201, -13.913], [-0.159, 7.412, -13.91], [-1.007, 4.79, -13.724], [2.272, 1.32, -13.338], [4.348, 5.258, -13.339], [6.73, 1.116, -13.336], [4.568, 8.007, -12.468], [6.312, 3.636, -12.032], [1.503, 6.237, -11.936], [0.094, 3.454, -11.824], [-1.613, 6.408, -11.822], [3.1, 3.534, -11.778], [4.608, 0.904, -11.775], [4.638, 8.054, -10.401], [4.658, 2.688, -10.397], [0.017, 5.387, -10.372], [-1.516, 2.773, -10.351], [-3.01, 5.366, -10.351], [1.484, 8.025, -10.315], [3.035, 5.339, -10.315], [1.53, 2.755, -10.293], [-1.503, 8.013, -10.295], [3.092, 7.162, -9.715], [4.69, 4.555, -9.718], [6.291, 1.779, -9.717], [-0.012, 1.758, -9.69], [-3.138, 7.176, -9.693], [3.027, 1.745, -9.654], [-1.525, 4.495, -9.599], [0.009, 7.144, -9.556], [1.536, 4.5, -9.557], [6.222, 1.794, -7.837], [-0.003, 1.781, -7.819], [4.666, 4.49, -7.837], [3.107, 7.172, -7.829], [-3.117, 7.175, -7.821], [3.099, 1.788, -7.801], [-1.536, 4.491, -7.752], [-0.002, 7.157, -7.723], [1.539, 4.488, -7.724], [4.666, 2.693, -7.201], [4.65, 8.063, -7.174], [6.208, 5.383, -7.17], [3.117, 5.386, -7.171], [7.767, 2.683, -7.169], [6.224, 0.005, -7.17], [-1.566, 8.066, -7.156], [1.544, 2.679, -7.156], [-0.002, 5.378, -7.097], [-0.002, -0.002, -5.297], [-1.553, 2.686, -5.293], [-3.109, 5.38, -5.294], [3.1, 0.0, -5.285], [1.55, 2.683, -5.285], [-0.001, 5.378, -5.245], [6.217, 0.003, -5.292], [4.66, 2.69, -5.313], [3.112, 5.381, -5.293], [3.106, 7.172, -4.668], [6.21, 1.794, -4.671], [4.66, 4.48, -4.671], [-3.11, 7.172, -4.667], [-0.002, 1.789, -4.667], [-1.559, 4.479, -4.663], [0.001, 7.179, -4.664], [3.108, 1.794, -4.671], [1.559, 4.48, -4.664], [3.106, 7.173, -2.781], [6.212, 1.793, -2.781], [4.659, 4.483, -2.781], [-3.106, 7.173, -2.781], [0.0, 1.793, -2.781], [-1.553, 4.483, -2.781], [0.0, 7.173, -2.781], [3.106, 1.793, -2.781], [1.553, 4.483, -2.781], [0.0, 0.0, -2.193], [-1.553, 2.69, -2.193], [-3.106, 5.38, -2.193], [3.106, 0.0, -2.193], [1.553, 2.69, -2.193], [0.0, 5.38, -2.193], [6.212, 0.0, -2.193], [4.659, 2.69, -2.193], [3.106, 5.38, -2.193], [0.0, 0.0, -0.294], [-1.553, 2.69, -0.294], [-3.106, 5.38, -0.294], [3.106, 0.0, -0.294], [1.553, 2.69, -0.294], [0.0, 5.38, -0.294], [6.212, 0.0, -0.294], [4.659, 2.69, -0.294], [3.106, 5.38, -0.294], [3.106, 7.173, 0.294], [6.212, 1.793, 0.294], [4.659, 4.483, 0.294], [-3.106, 7.173, 0.294], [0.0, 1.793, 0.294], [-1.553, 4.483, 0.294], [0.0, 7.173, 0.294], [3.106, 1.793, 0.294], [1.553, 4.483, 0.294], [3.106, 7.173, 2.193], [6.212, 1.793, 2.193], [4.659, 4.483, 2.193], [-3.106, 7.173, 2.193], [0.0, 1.793, 2.193], [-1.553, 4.483, 2.193], [0.0, 7.173, 2.193], [3.106, 1.793, 2.193], [1.553, 4.483, 2.193], [0.0, 0.0, 2.781], [-1.553, 2.69, 2.781], [-3.106, 5.38, 2.781], [3.106, 0.0, 2.781], [1.553, 2.69, 2.781], [0.0, 5.38, 2.781], [6.212, 0.0, 2.781], [4.659, 2.69, 2.781], [3.106, 5.38, 2.781], [0.0, 0.011, 4.691], [-1.543, 2.685, 4.691], [-3.1, 5.383, 4.683], [3.11, -0.002, 4.708], [1.543, 2.684, 4.691], [-0.0, 5.384, 4.708], [6.208, -0.002, 4.708], [4.659, 2.684, 4.683], [3.101, 5.383, 4.683], [3.117, 7.176, 5.253], [6.22, 1.802, 5.252], [4.659, 4.484, 5.227], [-3.117, 7.176, 5.254], [-0.0, 1.793, 5.298], [-1.556, 4.473, 5.253], [-0.0, 7.173, 5.274], [3.098, 1.802, 5.252], [1.556, 4.473, 5.252], [4.66, 4.485, 7.112], [3.092, 1.811, 7.164], [3.129, 7.178, 7.166], [-3.127, 7.179, 7.167], [-1.559, 4.463, 7.166], [6.228, 1.811, 7.165], [1.56, 4.463, 7.164], [0.0, 7.173, 7.266], [-0.0, 1.794, 7.273], [4.659, 2.709, 7.693], [3.121, 5.372, 7.695], [6.198, 5.373, 7.697], [3.055, 0.033, 7.691], [0.001, 5.32, 7.692], [6.264, 0.032, 7.69], [1.569, 2.7, 7.803], [4.659, 8.052, 7.805], [7.748, 2.701, 7.804], [4.658, 2.712, 9.567], [3.122, 5.37, 9.57], [6.194, 5.371, 9.573], [0.002, 5.355, 9.627], [1.574, 8.082, 9.622], [-1.574, 8.086, 9.625], [4.659, 8.034, 9.804], [1.581, 2.707, 9.792], [7.733, 2.709, 9.801], [-0.0, 7.174, 9.735], [-3.046, 7.112, 10.28], [-1.578, 4.565, 10.283], [3.186, 1.78, 10.279], [6.128, 1.776, 10.276], [1.579, 4.559, 10.283], [3.047, 7.112, 10.279], [4.656, 4.484, 10.248], [-0.001, 1.795, 10.334], [-2.422, 5.773, 12.577], [4.666, 1.893, 12.563], [2.428, 5.778, 12.562], [7.09, 3.073, 12.634], [2.285, 3.106, 12.666], [4.659, 7.296, 12.626], [0.031, 1.813, 12.829], [2.385, 0.406, 13.789], [0.001, 4.549, 13.786], [6.943, 0.415, 13.791], [4.67, 4.486, 13.842], [0.003, 7.172, 15.079], [4.658, 1.81, 15.18], [-2.339, 5.821, 15.222], [2.345, 5.819, 15.182], [6.992, 3.137, 15.24], [2.328, 3.138, 15.266], [4.662, 7.174, 15.236], [-0.001, 1.789, 15.323], [4.664, 4.485, 16.562], [6.965, 0.434, 16.519], [-0.0, 4.505, 16.53], [2.351, 0.434, 16.529], [4.657, 1.789, 17.846], [2.325, 5.83, 17.845], [0.004, 1.797, 17.948], [-2.321, 5.834, 17.938], [6.994, 3.137, 17.886], [4.66, 7.179, 17.883], [2.325, 3.136, 17.915], [0.001, 7.173, 17.857], [4.678, 4.494, 19.208], [6.989, 0.448, 19.205], [-0.016, 4.487, 19.239], [2.325, 0.434, 19.237], [6.993, 3.144, 20.562], [4.668, 7.175, 20.558], [2.32, 3.135, 20.594], [-0.005, 7.172, 20.557], [4.652, 1.797, 20.484], [2.328, 5.824, 20.483], [0.0, 1.795, 20.612], [-2.324, 5.831, 20.718], [4.668, 4.49, 21.945], [6.972, 0.443, 21.937], [-0.029, 4.481, 22.038], [2.312, 0.428, 22.034], [4.634, 1.864, 23.02], [2.39, 5.79, 23.017], [-0.005, 1.791, 23.282], [-2.401, 5.783, 23.518], [6.928, 3.105, 23.213], [4.614, 7.144, 23.208], [2.311, 3.138, 23.298], [0.004, 7.171, 23.212]]}, "structure_relaxed_in_r2scan": {"lattice_angstrom": [[9.318, 0.0, 0.0], [-4.659, 8.069, 0.0], [0.063, 1.836, 39.278]], "species": ["Ti", "Ti", "Ti", "Ti", "Ti", "Ti", "Ga", "Ga", "Ga", "Ga", "Ti", "Ti", "Ti", "Ti", "Ti", "Ti", "Ti", "N", "N", "N", "N", "N", "N", "N", "N", "N", "Al", "Al", "Al", "Al", "Al", "Al", "Al", "Al", "Al", "N", "N", "N", "N", "N", "N", "N", "N", "N", "Al", "Al", "Al", "Al", "Al", "Al", "Al", "Al", "Al", "N", "N", "N", "N", "N", "N", "N", "N", "N", "Al", "Al", "Al", "Al", "Al", "Al", "Al", "Al", "Al", "N", "N", "N", "N", "N", "N", "N", "N", "N", "Al", "Al", "Al", "Al", "Al", "Al", "Al", "Al", "Al", "N", "N", "N", "N", "N", "N", "N", "N", "N", "Al", "Al", "Al", "Al", "Al", "Al", "Al", "Al", "Al", "N", "N", "N", "N", "N", "N", "N", "N", "N", "Al", "Al", "Al", "Al", "Al", "Al", "Al", "Al", "Al", "N", "N", "N", "N", "N", "N", "N", "N", "N", "Al", "Al", "Al", "Al", "Al", "Al", "Al", "Al", "Al", "N", "N", "N", "N", "N", "N", "N", "N", "N", "Al", "Al", "Al", "Al", "Al", "Al", "Al", "Al", "Al", "N", "N", "N", "N", "N", "N", "N", "N", "N", "Al", "Al", "Al", "Al", "Al", "Al", "Al", "Al", "Al", "Ga", "Ga", "Ga", "Ti", "Ti", "Ti", "Ga", "Ti", "Ti", "Ti", "Ti", "Ga", "Ti", "Ti", "Ti", "Ga", "Ga", "Ga", "Ti", "Ti", "Ti", "Ti", "Ti", "Ga", "Ga", "Ga", "Ga", "Ti", "Ti", "Ti", "Ti", "Ti", "Ti", "Ti", "Ti", "Ga", "Ga", "Ga", "Ga", "Ti", "Ti", "Ti", "Ti", "Ti", "Ti", "Ti", "Ti", "Ga", "Ga", "Ga", "Ga", "Ti", "Ti", "Ti", "Ti"], "cartesian_positions_angstrom": [[2.61, 6.886, -14.51], [-2.87, 6.713, -14.38], [-0.286, 2.228, -14.381], [4.507, 2.605, -14.354], [1.672, 4.251, -13.861], [-0.138, 7.392, -13.862], [-1.03, 4.784, -13.674], [2.295, 1.335, -13.256], [4.364, 5.263, -13.266], [6.734, 1.143, -13.262], [4.572, 8.016, -12.429], [6.263, 3.613, -11.972], [1.496, 6.25, -11.894], [0.099, 3.432, -11.806], [-1.64, 6.44, -11.806], [3.114, 3.513, -11.751], [4.593, 0.944, -11.753], [4.638, 8.057, -10.354], [4.667, 2.695, -10.345], [0.013, 5.388, -10.291], [-1.51, 2.771, -10.281], [-3.015, 5.378, -10.28], [1.489, 8.015, -10.241], [3.028, 5.351, -10.242], [1.527, 2.752, -10.223], [-1.514, 8.018, -10.222], [3.096, 7.166, -9.704], [4.682, 4.556, -9.728], [6.286, 1.775, -9.73], [-0.012, 1.756, -9.681], [-3.145, 7.182, -9.68], [3.039, 1.756, -9.666], [-1.523, 4.501, -9.593], [0.003, 7.146, -9.552], [1.531, 4.501, -9.552], [6.222, 1.796, -7.809], [-0.002, 1.779, -7.777], [4.666, 4.49, -7.808], [3.111, 7.175, -7.785], [-3.12, 7.178, -7.776], [3.103, 1.792, -7.777], [-1.537, 4.492, -7.717], [-0.003, 7.158, -7.69], [1.538, 4.488, -7.69], [4.667, 2.694, -7.213], [4.65, 8.065, -7.167], [6.207, 5.384, -7.178], [3.118, 5.385, -7.182], [7.766, 2.684, -7.179], [6.223, 0.008, -7.182], [-1.566, 8.07, -7.167], [1.547, 2.679, -7.167], [-0.002, 5.379, -7.099], [-0.002, -0.001, -5.271], [-1.553, 2.687, -5.278], [-3.109, 5.381, -5.277], [3.1, 0.003, -5.27], [1.552, 2.684, -5.27], [-0.001, 5.379, -5.228], [6.216, 0.005, -5.278], [4.661, 2.691, -5.298], [3.112, 5.381, -5.278], [3.105, 7.172, -4.679], [6.211, 1.795, -4.683], [4.66, 4.481, -4.683], [-3.108, 7.172, -4.677], [-0.002, 1.792, -4.677], [-1.559, 4.48, -4.675], [0.001, 7.18, -4.677], [3.109, 1.795, -4.682], [1.56, 4.48, -4.677], [3.106, 7.173, -2.781], [6.212, 1.793, -2.781], [4.659, 4.483, -2.781], [-3.106, 7.173, -2.781], [0.0, 1.793, -2.781], [-1.553, 4.483, -2.781], [0.0, 7.173, -2.781], [3.106, 1.793, -2.781], [1.553, 4.483, -2.781], [0.0, 0.0, -2.193], [-1.553, 2.69, -2.193], [-3.106, 5.38, -2.193], [3.106, 0.0, -2.193], [1.553, 2.69, -2.193], [0.0, 5.38, -2.193], [6.212, 0.0, -2.193], [4.659, 2.69, -2.193], [3.106, 5.38, -2.193], [0.0, 0.0, -0.294], [-1.553, 2.69, -0.294], [-3.106, 5.38, -0.294], [3.106, 0.0, -0.294], [1.553, 2.69, -0.294], [0.0, 5.38, -0.294], [6.212, 0.0, -0.294], [4.659, 2.69, -0.294], [3.106, 5.38, -0.294], [3.106, 7.173, 0.294], [6.212, 1.793, 0.294], [4.659, 4.483, 0.294], [-3.106, 7.173, 0.294], [0.0, 1.793, 0.294], [-1.553, 4.483, 0.294], [0.0, 7.173, 0.294], [3.106, 1.793, 0.294], [1.553, 4.483, 0.294], [3.106, 7.173, 2.193], [6.212, 1.793, 2.193], [4.659, 4.483, 2.193], [-3.106, 7.173, 2.193], [0.0, 1.793, 2.193], [-1.553, 4.483, 2.193], [0.0, 7.173, 2.193], [3.106, 1.793, 2.193], [1.553, 4.483, 2.193], [0.0, 0.0, 2.781], [-1.553, 2.69, 2.781], [-3.106, 5.38, 2.781], [3.106, 0.0, 2.781], [1.553, 2.69, 2.781], [0.0, 5.38, 2.781], [6.212, 0.0, 2.781], [4.659, 2.69, 2.781], [3.106, 5.38, 2.781], [-0.0, 0.009, 4.684], [-1.546, 2.685, 4.684], [-3.1, 5.383, 4.674], [3.103, 0.001, 4.68], [1.545, 2.686, 4.684], [-0.001, 5.377, 4.68], [6.214, 0.002, 4.68], [4.659, 2.684, 4.674], [3.1, 5.383, 4.674], [3.111, 7.177, 5.272], [6.218, 1.795, 5.272], [4.659, 4.483, 5.242], [-3.111, 7.178, 5.272], [-0.0, 1.793, 5.311], [-1.552, 4.476, 5.272], [-0.0, 7.173, 5.261], [3.099, 1.795, 5.271], [1.551, 4.476, 5.271], [4.659, 4.483, 7.112], [3.096, 1.795, 7.169], [3.112, 7.18, 7.171], [-3.113, 7.18, 7.171], [-1.551, 4.473, 7.171], [6.222, 1.796, 7.171], [1.55, 4.473, 7.169], [-0.001, 7.172, 7.16], [-0.001, 1.793, 7.252], [4.658, 2.707, 7.726], [3.121, 5.37, 7.726], [6.196, 5.371, 7.728], [3.105, 0.001, 7.748], [0.0, 5.378, 7.748], [6.212, -0.0, 7.748], [1.568, 2.699, 7.817], [4.659, 8.05, 7.819], [7.748, 2.699, 7.82], [4.658, 2.718, 9.586], [3.13, 5.365, 9.587], [6.187, 5.366, 9.59], [0.001, 5.396, 9.646], [1.538, 8.061, 9.646], [-1.54, 8.063, 9.646], [4.658, 8.038, 9.777], [1.579, 2.705, 9.77], [7.737, 2.706, 9.78], [-0.002, 7.172, 10.243], [-3.043, 7.12, 10.281], [-1.566, 4.566, 10.28], [3.181, 1.768, 10.28], [6.133, 1.765, 10.276], [1.568, 4.56, 10.28], [3.043, 7.12, 10.276], [4.658, 4.482, 10.354], [0.001, 1.794, 10.349], [-2.364, 5.807, 12.54], [4.67, 1.847, 12.531], [2.386, 5.805, 12.53], [7.053, 3.105, 12.616], [2.308, 3.123, 12.643], [4.665, 7.232, 12.624], [0.024, 1.802, 12.804], [2.404, 0.414, 13.721], [0.004, 4.574, 13.718], [6.926, 0.416, 13.726], [4.67, 4.492, 13.797], [0.004, 7.178, 15.062], [4.674, 1.816, 15.136], [-2.332, 5.817, 15.16], [2.356, 5.82, 15.139], [7.012, 3.135, 15.248], [2.334, 3.136, 15.266], [4.671, 7.179, 15.251], [0.017, 1.79, 15.286], [4.669, 4.489, 16.523], [6.961, 0.432, 16.504], [0.004, 4.533, 16.516], [2.371, 0.426, 16.517], [4.662, 1.79, 17.821], [2.327, 5.835, 17.821], [0.007, 1.802, 17.928], [-2.314, 5.839, 17.901], [6.99, 3.146, 17.889], [4.665, 7.173, 17.891], [2.341, 3.146, 17.91], [0.009, 7.18, 17.856], [4.672, 4.495, 19.218], [6.992, 0.456, 19.194], [-0.01, 4.487, 19.218], [2.326, 0.44, 19.218], [6.999, 3.155, 20.559], [4.678, 7.177, 20.559], [2.334, 3.139, 20.587], [0.004, 7.172, 20.544], [4.672, 1.792, 20.466], [2.343, 5.833, 20.464], [0.007, 1.797, 20.596], [-2.312, 5.84, 20.675], [4.684, 4.506, 21.946], [6.979, 0.452, 21.93], [-0.037, 4.478, 22.015], [2.305, 0.432, 22.022], [4.621, 1.888, 22.998], [2.381, 5.765, 22.996], [-0.012, 1.788, 23.277], [-2.395, 5.792, 23.459], [6.938, 3.1, 23.228], [4.599, 7.152, 23.225], [2.288, 3.128, 23.293], [0.008, 7.189, 23.198]]}}], "notes_on_the_results": {"notes": ["the search could add or remove atoms at the chemical potentials given, as if from a reservoir, and the interface energy includes what that gained; had the two crystals been their only source, with pure elements left over, the same cells would give 2.18 J/m², or less if those elements reacted in turn"]}, "run_times": ["structure search with the learned potential PET-MAD, 3 runs (157 to 234 atoms): 569 to 1,420 s each on 16 vCPUs (AMD EPYC, Intel Xeon).", "r²SCAN relaxation in our DFT code, 2 runs (157 to 234 atoms): 255 to 473 s each on 16 vCPUs (AMD EPYC, Intel Xeon).", "r²SCAN single point in our DFT code (157 atoms): 1,179 s on 16 vCPUs (AMD EPYC).", "r²SCAN single point in our DFT code (234 atoms): 264 s on 16 vCPUs (AMD EPYC)."]}